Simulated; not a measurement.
{"formula": "Ag3Bi3TiS8", "space_group": "R-3m", "property": "orbital make-up of the electronic states", "method": {"name": "r²SCAN, with Löwdin's projections of the states", "program": "our DFT code", "known_error": "In our tests on 61 crystals, our DFT code and VASP agreed within 0.05 eV on a centre and 1 point on a share nine times in ten, but another choice of orbitals often changes a share by 10 to 60% of itself, and typically moves a centre by 0.1 eV, or by 0.3 for an early metal's d and 0.7 for a metal's p."}, "notes": ["Our DFT code projects the states on free atoms' orbitals, made orthogonal by Löwdin's method, and our own script averages over energy, so counts and shares are approximate.", "A shell's centre is the mean energy of the middle 80% of its filled states, over all its element's atoms, and its marks are the means around their 10% and 90% points. Its count includes its share of the bonds, so a formally empty shell has one too.", "Energies are from the valence-band top, and states are counted down to −12 eV, or −17 for Bi 6s, Bi 6p, Ti 3d and S 3p. A shell may have gaps between its marks, so its centre is a mean and needn't be a level. Weight in a distant band can pull a mark far out, and the centre too.", "The shares of the highest filled and the lowest empty state are means over any states that are degenerate with them. Those within 0.3 eV can differ, since a flatter band nearby can outweigh that state.", "The rest of the states lies in shells that aren't named, such as most elements' outer s, or in no orbital, as between the atoms. Most metals' empty p shells aren't projected on, so their neighbours' counts and shares take in part of that weight.", "These states are calculated without spin–orbit coupling, which would split Bi 6p.", "The remaining notes are on the crystal's structure and ground state.", "r²SCAN puts Cu's and Ag's filled d levels too high, so such a compound's gap is typically 0.6 to 1.1 eV too narrow, and can close."], "structure": {"cell": {"a": 7.88, "c": 19.103}, "sites": [["Ag", "9d", 0.5, 0, 0.5], ["Bi", "9e", 0.5, 0, 0], ["Ti", "3a", 0, 0, 0], ["S", "6c", 0, 0, 0.2455], ["S", "18h", 0.1483, 0.8517, 0.0756]], "relaxed_in": "r²SCAN", "starting_structure": "a calculated one from the Alexandria database"}, "values": {"filled_shells": {"Ag 4d": {"electrons_per_atom": 9.8, "centre_eV": -3.51, "lower_mark_eV": -4.7, "upper_mark_eV": -1.9}, "Bi 6s": {"electrons_per_atom": 2.0, "centre_eV": -10.66, "lower_mark_eV": -14.4, "upper_mark_eV": -3.6}, "Bi 6p": {"electrons_per_atom": 2.2, "centre_eV": null, "lower_mark_eV": null, "upper_mark_eV": -1.7}, "Ti 3d": {"electrons_per_atom": 2.5, "centre_eV": -3.18, "lower_mark_eV": null, "upper_mark_eV": -1.0}, "S 3p": {"electrons_per_atom": 4.7, "centre_eV": -3.21, "lower_mark_eV": -5.4, "upper_mark_eV": -1.1}}, "shares_within_0.3_eV_of_the_valence_band_top_percent": {"S 3p": 66, "Ag 4d": 16, "Bi 6s": 9, "Ti 3d": 5, "Bi 6p": 2, "the rest": 2}, "shares_within_0.3_eV_of_the_conduction_band_bottom_percent": {"Ti 3d": 78, "S 3p": 8, "Bi 6p": 6, "Ag 4d": 1, "the rest": 7}, "shares_of_the_highest_filled_state_percent": {"S 3p": 71, "Ag 4d": 18, "Bi 6s": 9, "the rest": 2}, "shares_of_the_lowest_empty_state_percent": {"Ti 3d": 86, "Bi 6p": 4, "S 3p": 2, "the rest": 8}}, "ground_state": {"method": "r²SCAN", "program": "our DFT code", "energy_above_hull_meV_per_atom": 30, "magnetic_order": "none"}, "notes_on_the_results": {"notes": ["Part of Bi 6p lies far down, among the s bands, which pull its lower mark down to −13.1 eV, and can pull its centre too, which comes out at −5.10 eV, so neither is given as a value.", "Part of Ti 3d lies far down, among the s bands, which pull its lower mark down to −8.0 eV, so that isn't given as a value."]}, "run_times": {"this_property": ["Our DFT code, r²SCAN single point with density of states (15 atoms, 5×5×5 k-mesh, 9×9×9 k-mesh for the density of states): 24 s on 16 vCPUs (AMD EPYC)."]}}